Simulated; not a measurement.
{"formula": "Rb2Mg2SeS2", "space_group": "C2/m", "property": "Bader charges", "method": {"name": "r²SCAN+rVV10, with Bader's analysis of the density", "program": "our DFT code", "known_error": "In our tests on over 100 crystals, our DFT code's and VASP's mean charges of an element differed by 0.01 e in the median, and by about 0.3 e at most, in perchlorates, where our DFT code's match a calculation with all the electrons."}, "notes": ["A Bader charge is not an oxidation state: in a salt it's usually smaller, and in an alloy it also counts how the atoms share the space.", "Our own script averages the atoms' charges, and gives any maximum of the density on a bond between two like atoms of a non-metal or metalloid to those atoms.", "The remaining notes are on the crystal's structure and ground state.", "The gap in r²SCAN+rVV10 is typically 20 to 30% too narrow, by our tests."], "values": {"mean_charges_e": {"Rb": 0.8, "Mg": 1.66, "Se": -1.59, "S": -1.67}, "mean_basin_volumes_Å3": {"Rb": 28.8, "Mg": 6.4, "Se": 43.8, "S": 41.2}}, "structure": {"cell": {"a": 14.156, "b": 4.115, "c": 8.416, "beta": 125.59}, "sites": [["Rb", "4i", 0.438, 0, 0.6415], ["Mg", "4i", 0.1969, 0, 0.0729], ["Se", "2a", 0, 0, 0], ["S", "4i", 0.1863, 0, 0.765]], "relaxed_in": "r²SCAN+rVV10", "starting_structure": "a calculated one from the Alexandria database"}, "ground_state": {"method": "r²SCAN+rVV10", "program": "our DFT code", "energy_above_hull_meV_per_atom": 44, "magnetic_order": "none"}, "run_times": {"this_property": ["Our DFT code, r²SCAN+rVV10 single point with Bader charges (7 atoms, 225 k-points): 30 s on 4 vCPUs (Intel Xeon)."]}}